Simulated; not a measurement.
{"formula": "Mg2Co5GeB2", "space_group": "P4/mbm", "property": "orbital make-up of the electronic states", "method": {"name": "r²SCAN, with Löwdin's projections of the states", "program": "our DFT code", "known_error": "In our tests on 61 crystals, our DFT code and VASP agreed within 0.05 eV on a centre and 1 point on a share nine times in ten, but another choice of orbitals often changes a share by 10 to 60% of itself, and typically moves a centre by 0.1 eV, or by 0.3 for an early metal's d and 0.7 for a metal's p."}, "notes": ["Our DFT code projects the states on free atoms' orbitals, made orthogonal by Löwdin's method, and our own script averages over energy, so counts and shares are approximate.", "A shell's centre is the mean energy of the middle 80% of its filled states, over all its element's atoms, and its marks are the means around their 10% and 90% points. Its count includes its share of the bonds, so a formally empty shell has one too.", "Energies are from the Fermi level, and states are counted down to −12 eV, or −17 for Ge 4s, Ge 4p and B 2p. A shell may have gaps between its marks, so its centre is a mean and needn't be a level. Weight in a distant band can pull a mark far out, and the centre too.", "Densities of states are of both spins, and are converged to about 5%, except beside narrow peaks and in dips. Those at the Fermi level are averaged over about 0.1 eV, so beside a steep edge they take in its tail.", "The rest of the states lies in shells that aren't named, such as most elements' outer s, or in no orbital, as between the atoms. Most metals' empty p shells aren't projected on, so their neighbours' counts and shares take in part of that weight.", "The remaining notes are on the crystal's structure and ground state.", "r²SCAN puts the magnetic metals Cr, Fe and Co too low in energy beside many of their compounds, so one that has been made can seem unstable, most of all where that element is among its competing phases."], "caution": "The crystal's structure or ground state is in some doubt; see the notes after the results.", "values": {"filled_shells": {"Co 3d": {"electrons_per_atom": 8.0, "centre_eV": -1.89, "lower_mark_eV": -4.2, "upper_mark_eV": -0.7}, "Ge 4s": {"electrons_per_atom": 1.4, "centre_eV": -9.82, "lower_mark_eV": -12.1, "upper_mark_eV": -5.5}, "Ge 4p": {"electrons_per_atom": 3.2, "centre_eV": -4.42, "lower_mark_eV": -8.0, "upper_mark_eV": -1.9}, "B 2p": {"electrons_per_atom": 2.8, "centre_eV": -4.34, "lower_mark_eV": -6.8, "upper_mark_eV": -1.9}}, "states_at_the_fermi_level_per_eV_per_atom": 0.26, "mean_states_per_eV_per_atom_in_ranges_from_the_fermi_level": {"−1.5 to 0 eV": 1.34, "−0.3 to 0 eV": 0.29, "0 to 0.3 eV": 0.24, "0 to 1.5 eV": 0.42}, "shares_at_the_fermi_level_percent": {"Co 3d": 74, "B 2p": 6, "Ge 4p": 4, "the rest": 16}, "states_at_the_fermi_level_per_eV_per_atom_of_its_element": {"Co 3d": 0.38, "Ge 4s": 0.004, "Ge 4p": 0.093, "B 2p": 0.082}}, "structure": {"cell": {"a": 8.682, "c": 2.797}, "sites": [["Mg", "4g", 0.1753, 0.6753, 0], ["Co", "2c", 0, 0.5, 0.5], ["Co", "8j", 0.0699, 0.218, 0.5], ["Ge", "2a", 0, 0, 0], ["B", "4g", 0.378, 0.878, 0]], "relaxed_in": "r²SCAN", "starting_structure": "a calculated one from the Alexandria database"}, "ground_state": {"method": "r²SCAN", "program": "our DFT code", "energy_above_hull_meV_per_atom": 25, "magnetic_order": "antiferromagnetic", "kind_of_order_is_decided_in_this_method": false}, "notes_on_the_results": {"notes": ["Within 1.5 eV of the Fermi level the density of states, per eV and atom and averaged over about 0.1 eV, is highest (2.13) at −1.05 eV. It stays above half of that from −1.73 to −0.53 eV, which reaches beyond those 1.5 eV. Within 1.5 eV of the Fermi level it is lowest (0.23) at +0.25 eV.", "The remaining notes are on the crystal's structure and ground state.", "The magnetic order is undecided, since the lowest states are too close to rank with confidence. DFT often gives a metal weak moments that the real one lacks, so this one's may not be real."]}, "run_times": {"this_property": ["Our DFT code, r²SCAN single point with density of states (20 atoms, 208 k-points, 1,472-point k-mesh for the density of states, spin-polarised): 2.2 min on 16 vCPUs (AMD EPYC)."]}}